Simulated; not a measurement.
{"formula": "Au5Zn6Ga", "space_group": "Cmmm", "property": "Bader charges", "method": {"name": "r²SCAN, with Bader's analysis of the density", "program": "our DFT code", "known_error": "In our tests on over 100 crystals, our DFT code's and VASP's mean charges of an element differed by 0.01 e in the median, and by about 0.3 e at most, in perchlorates, where our DFT code's match a calculation with all the electrons."}, "notes": ["Sites are numbered by element in the order of the structure's list, and are given only where an element's atoms differ by 0.05 e or more.", "A Bader charge is not an oxidation state: in a salt it's usually smaller, and in an alloy it also counts how the atoms share the space.", "Our own script averages the atoms' charges, and gives any maximum of the density on a bond between two like atoms of a non-metal or metalloid to those atoms.", "Electrons between the atoms, as in an electride, count as an atom's unless the density has a maximum there.", "The values leave out spin–orbit coupling."], "values": {"mean_charges_e": {"Au": -0.66, "Zn": 0.54, "Ga": 0.08}, "charges_of_unlike_sites_e": {"Au1": -0.73, "Au2": -0.61, "Au3": -0.69}, "mean_basin_volumes_Å3": {"Au": 20.2, "Zn": 11.8, "Ga": 16.0}}, "structure": {"cell": {"a": 4.646, "b": 13.713, "c": 5.906}, "sites": [["Au", "2a", 0, 0, 0], ["Au", "4i", 0, 0.3362, 0], ["Au", "4j", 0, 0.3361, 0.5], ["Zn", "4l", 0, 0.5, 0.2488], ["Zn", "8n", 0, 0.1694, 0.2486], ["Ga", "2d", 0, 0, 0.5]], "relaxed_in": "r²SCAN", "starting_structure": "a calculated one from the Alexandria database"}, "ground_state": {"method": "r²SCAN", "program": "our DFT code", "energy_above_hull_meV_per_atom": 63, "magnetic_order": "none"}, "run_times": {"this_property": ["Our DFT code, r²SCAN single point with Bader charges (12 atoms, 480 k-points): 16 s on 16 vCPUs (AMD EPYC)."]}}